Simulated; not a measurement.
{"formula": "CuC2N3", "space_group": "Cmcm", "property": "point defect", "of": {"defect": "Ca on Cu's site"}, "method": {"name": "r²SCAN+rVV10 supercell at one k-point, searched from several starting structures in PBEsol, corrected for its size, and set against HSE06's band edges", "program": "VASP 6.6.1, with our DFT code for the band edges and the permittivity, and pydefect 0.10.1 for the correction", "known_error": "Twenty donors' levels were 0.15 eV from measured ones on average, but the seven deeper than 0.1 eV were 0.4 off and the worst 1.4; formation energies were 0.5 eV off for Schottky and Frenkel pairs, nearly all in halides, and a like calculation of neutral oxygen vacancies was 0.8 eV off."}, "notes": ["Charges from +1 to −1 were calculated, in a supercell of 108 atoms whose images lie 10.1 Å apart. There, at one mean-value k-point, away from Γ, VASP relaxed seven defect structures with PBEsol, and then, with r²SCAN+rVV10, the best at each charge that the defect held. A relaxation stops, often at its first step in the second functional, once it is predicted to gain under 4 meV more in the first or 8 meV in the second, and that gain is counted. One that runs out of steps may have up to 50 meV left. The size correction (after Kumagai and Oba) uses a static permittivity of 4.1 to 8.4 by axis.", "Only the nearest neighbours are listed, so longer bonds may be left out.", "The remaining notes are on the crystal's structure and ground state.", "The gap in r²SCAN+rVV10 is typically 20 to 30% too narrow, by our tests."], "caution": "Some of these results are doubtful; see the notes after them.", "values": {"stable_charges": null, "transition_levels": null, "formation_energy_with_fermi_level_at_valence_band_top_eV": null, "formation_energy_with_fermi_level_in_mid_gap_eV": null}, "structure": {"cell": {"a": 3.37, "b": 5.791, "c": 15.611}, "sites": [["Cu", "4a", 0, 0, 0], ["C", "8f", 0, 0.1842, 0.1767], ["N", "4c", 0, 0.2846, 0.25], ["N", "8f", 0, 0.1197, 0.1059]], "relaxed_in": "r²SCAN+rVV10", "starting_structure": "a calculated one from the Materials Cloud three-dimensional crystals database, as copied in the data set Massive Atomic Diversity"}, "ground_state": {"method": "r²SCAN+rVV10", "program": "our DFT code", "energy_above_hull_meV_per_atom": 346, "magnetic_order": "none"}, "notes_on_the_results": {"notes": ["The band edges are HSE06's, by our DFT code, 3.4 eV apart. Aligned by the mean electrostatic potential, HSE06's valence-band top lies 0.74 eV below r²SCAN+rVV10's, and its conduction-band bottom 0.36 eV above r²SCAN+rVV10's, whose gap is 2.30 eV with the supercell's settings. Unless it is said below, a deep level stays put while those edges move, so its depth changes by that edge's shift.", "The defect's levels aren't settled, since at a charge of +1 the whole cell rearranged. Started from the same rearrangement, the perfect supercell gains nothing that matters in PBEsol, so the rearrangement is the defect's own, and reaches too far for this cell.", "The study goes on without counting those runs of the defect, so none of the numbers below is settled. That leaves no calculated state at a charge of +1, though one there may be stable. It may lie far lower, so any formation energy below may be far too high, and any charge beyond those that were calculated is a guess. As the Fermi level rises through the gap, the defect's charge goes from 0 to −1. (0/−1) lies 3.33 eV above the valence-band top and 0.07 eV below the conduction-band bottom.", "At a charge of 0, with one unpaired electron and 42% of the atoms' spin on three Cu, it has 5 N at 2.30 to 2.58 Å, where Cu had 2 N at 1.79 Å, and lies 1.6 Å off the site, and 2 Cu atoms have moved 0.9 to 1.0 Å away from the defect's site. At a charge of −1, it has 5 N at 2.29 to 2.51 Å, where Cu had 2 N at 1.79 Å, and lies 1.5 Å off the site, and 2 Cu atoms have moved 0.9 to 1.0 Å away from the defect's site.", "Formation energy, not settled: 2.11 eV with the Fermi level in mid-gap (2.11 eV at the valence-band top and 2.04 eV at the conduction-band bottom), with chemical potentials, counted from the elements at 0 K, of −4.23 eV for Ca and 0.00 eV for Cu, in equilibrium with elemental C, elemental Cu and solid CaCN₂ from the Materials Project. By these energies the crystal can't form from N₂ at 1000 K and 1 bar (−1.03 eV for N), so, of the growths that its competing phases allow, the one that needs the least of that gas is taken, whether or not it is the best. These energies put the crystal 322 meV per atom above its competing phases of other formulas, so it is taken as level with them, which narrows the chemical potentials' range or fixes them.", "At a charge of +1, 0 and −1 at least one starting structure didn't settle, or rearranged the whole cell, and is left out. (0/−1) lies inside r²SCAN+rVV10's own conduction band, and is in the gap only if it really stays put while that edge moves to HSE06's.", "These further numbers aren't settled. A state at a charge of +1 isn't counted, since the whole cell rearranged. If it is counted, then by r²SCAN+rVV10's own states, at +1, 0 and −1, the charge is +1 throughout the gap. The formation energy in mid-gap is then 0.24 eV, under the conditions of growth that favour the defect most."]}, "run_times": {"this_property": ["Our DFT code, r²SCAN single point, 2 runs (12 atoms): 7 s (288 k-points) and 9 s (60 k-points) on 4 vCPUs.", "Our DFT code, r²SCAN single point with band energies, 3 runs (12 atoms): from 5 s (60 k-points, bands at 12 k-points) to 13 s (60 k-points, bands at 106 k-points) on 4 vCPUs (Intel Xeon 6975P-C), summing to 28 s.", "Our DFT code, HSE06 single point with band energies (12 atoms, 60 k-points, bands at 2 k-points): 10 min on 16 vCPUs (AMD EPYC).", "Our DFT code, r²SCAN DFPT Γ-point phonons, permittivity and Born charges with their ground state (12 atoms, 128 k-points, further k-points of its own for the field's response): 2.3 min on 4 vCPUs (Intel Xeon Platinum 8488C).", "pydefect, finite-size charge corrections, 8 runs: 2 to 4 s each on 4 vCPUs, summing to 22 s.", "Its runs, timed or not, include those on the perfect crystal, and any on an element, but not those behind its hull of competing phases."]}}